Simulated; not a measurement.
{"series": "Films of N-terminated TiN(111) between Cu(111) and Co(0001)", "what_changes": "the film's thickness", "about": "These values are gathered from the members' own records, and the series may have further members that aren't given here. A pair of members is compared in the methods that have both. The methods disagree on it if two put it in opposite orders, each by more than any stated margin, and it's otherwise too close to tell if one is within that margin. Signs are counted likewise. A percentage is null where the mean size is within the margin. Agreement between methods doesn't show that they're right.", "quantities": [{"quantity": "the specific resistance at 300 K, in fΩ m²", "methods_and_checks": ["Landauer transmission at zero bias between perfect leads, by plane-wave DFT, with every method on one structure. The value is 1/G − (1/G₁ + 1/G₂)/2, where G₁ and G₂ are the ballistic conductances of the two leads alone. In a magnet each spin's resistance is found alone, and the two are combined in parallel. This method missed its lab check. On sharp joins of 27 pairs of elemental metals, the main method differed from the resistances measured in cold, mostly sputtered multilayers by a factor of 1.8 on average, with 16 too high, and several off by over threefold. A magnet counted by a quarter of the sum of its two spins' resistances. Without the 4 pairs that mix most in those samples the mean factor was 1.6. Where two pairs' measurements differ by over 75%, it ordered them rightly 83% of the time. Through a layer of h-BN it was many orders of magnitude under the one measurement, whose transferred sheet may not have been in clean contact. We found no usable measurement for a conducting liner, a residue or a compound's join."], "members": [{"member": "3 atomic planes of N-terminated TiN(111)"}, {"member": "7 atomic planes of N-terminated TiN(111)"}]}, {"quantity": "the work of adhesion (the least, where several interfaces were parted), in J/m²", "methods_and_checks": ["Plane-wave DFT, at 0 K, with the other methods as single points. Works of adhesion missed our lab check, on 12 similar pairs, nearly all with Cu. Clean cells at 0 K differed from the measurements, most of which were made hot, by 99% of their size on average (10 too high)."], "members": [{"member": "3 atomic planes of N-terminated TiN(111)"}, {"member": "7 atomic planes of N-terminated TiN(111)"}]}]}